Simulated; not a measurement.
{"material": "amorphous SiO₂/largely crystalline HfO₂ with an oxide layer of 75% Ac and 25% Pm", "family": "dipole layers between amorphous silica and largely crystalline hafnia", "design": {"dopant": "Ac", "codopant": "Pm", "share": 25}, "added_cations_1e14_per_cm2": {"Ac": 5.44, "Pm": 1.81}, "method": "Learned potentials made this structure. NEP89 quenched the two films, and PET-MAD relaxed them, and then, with every mass set to 25 u, melted the middle of the stack at 5000 K, held it at 3200 K for 4.5 ps, cooled it to 1400 K in 9 ps and then to 100 K, and relaxed it. r²SCAN in our DFT code at 500 eV (PAW, Γ point, dipole correction) then relaxed it for up to 12 steps, towards 0.12 eV/Å. Atoms tagged 0 stayed where the potentials put them, and those tagged 2 moved as one body. The undoped stacks' and crystalline oxides' values were calculated beforehand in our DFT code, with the same PAW files. A threshold shift is the vacuum step of a blank, which is the same stack with a layer of HfO₂, less this stack's. The learned potential is poor for open 4f shells, so it melted La in place of Pm, and only the DFT relaxation tells the two apart. There Pm is trivalent, with its 4f electrons held in the core, so their levels are left out of the gap.", "check_against_measurements": "This method missed its check: for six elements, differences between mean shifts were 0.32 V off, where 0.25 was allowed and predicting no change gives 0.44. That supports a large change's direction, and not its size. The other quantities are unchecked. No measured shift was compared for Ac. No measured shift was compared for Pm.", "limits": "There is no silicon channel, gate metal or fixed charge, and the layer was put at the interface by hand. The potentials have no explicit long-range electrostatics. PET-MAD's energies favour large dipoles more than r²SCAN's do, so it probably exaggerates differences between layers. The slab's free faces can set its gap. The melt's height is fixed by an assumed volume for each oxide, which the added thickness mostly repeats.", "note": "This is one small glass. Its step scatters from glass to glass by 0.6 to 1.2 V, depending on the layer, so only the mean of many is a prediction. A state's shares are as our DFT code divides it among the atoms, and another division would give other shares.", "caution": "Some of these results are doubtful; see the notes after them.", "zero_of_the_shifts": "The blank only adds HfO₂ to HfO₂, which should shift nothing, yet its vacuum step lies 0.26 ± 0.05 V from that of the stack with no layer, for an unknown cause. So the zero of these shifts is unsure by about that much, and those from the blank were mostly more negative than the measured ones.", "threshold_shift_of_all_cells_V": {"mean": -0.536, "standard_error": 0.059, "cells": 127, "mean_from_the_stack_with_no_layer": -0.267}, "r2SCAN": {"vacuum_step_hafnia_less_silica_eV": -0.369, "slab_gap_eV": 4.061, "highest_filled_state_shares": {"O": 0.94, "Si": 0.0, "Hf": 0.02, "Ac": 0.04, "Pm": 0.0}, "lowest_empty_state_shares": {"O": 0.68, "Si": 0.13, "Hf": 0.01, "Ac": 0.11, "Pm": 0.07}, "threshold_shift_V": -1.048, "largest_force_left_eV_per_angstrom": 0.072, "dopants": {"Ac": {"effective_coordination_number": 5.37, "oxygen_bond_angstrom": 2.531, "share_of_its_oxygens_on_Si": 0.48, "share_of_its_oxygens_on_Hf": 0.56}, "Pm": {"effective_coordination_number": 4.1, "oxygen_bond_angstrom": 2.263, "share_of_its_oxygens_on_Si": 0.56, "share_of_its_oxygens_on_Hf": 0.33}}, "Si_O_Si_bridges": 41, "oxygens_on_one_Si": 14, "O_O_bonds": 0}, "structure_from_the_learned_potentials": {"cell_angstrom": [10.5, 10.5, 30.0], "elements": "O O O O O O Si O O O O O Si Si O O Si O O Si O O Si Si O O O Si O Si Si O O O O O Si O O O Si O O Si Si Si O Si Si Si Si Si O O Si Si O O O O O Si O O Si O O O O O O O Hf O Hf Hf O Hf Hf Hf O Hf O O O O O O O Hf Hf O Hf Hf O O O O Hf O O O Hf O O O O Hf O O O O O Hf O O O Hf Hf Hf O Hf O O O Hf Hf O O O O O O O O O O Hf Hf O O O Hf O O Ac O O O O Ac Pm O O O Pm O O Ac Ac Ac Ac O O", "tags": "11011101000011110100001111110101011001101010001011111001111110011000000121112121222212212121211121221121211211122111211112222122112212222121112211111111111111111111", "positions_angstrom": [[7.795, 4.58, 10.765], [2.76, 7.637, 11.677], [5.738, 10.232, 6.365], [7.524, 6.372, 14.906], [5.05, 7.168, 14.45], [4.411, 0.837, 10.884], [6.43, 6.566, 7.593], [1.15, 6.056, 13.316], [1.25, 0.537, 7.478], [0.655, 1.933, 5.358], [3.642, 8.702, 6.803], [6.142, 5.999, 9.115], [5.886, 0.822, 11.621], [7.947, 5.954, 11.622], [10.056, 1.32, 9.169], [3.958, 9.047, 16.218], [0.728, 7.141, 7.994], [4.611, 2.804, 9.114], [9.621, 7.134, 5.448], [8.644, 1.46, 8.332], [10.139, 5.967, 7.752], [3.02, 0.403, 5.685], [6.477, 6.912, 13.818], [10.176, 2.208, 12.981], [6.638, 9.955, 11.023], [9.092, 2.457, 11.784], [8.818, 9.871, 12.298], [10.382, 5.058, 13.484], [0.461, 9.756, 5.252], [7.611, 8.916, 11.822], [0.999, 1.764, 8.515], [6.549, 5.918, 12.506], [2.16, 6.698, 7.342], [1.215, 7.338, 9.558], [6.518, 2.333, 11.392], [4.944, 6.432, 6.879], [1.363, 0.512, 5.862], [7.86, 2.515, 9.275], [0.484, 8.585, 12.406], [7.773, 0.113, 8.106], [3.832, 1.461, 9.415], [8.379, 9.39, 5.936], [7.386, 3.86, 15.925], [7.14, 9.61, 6.993], [4.124, 10.233, 6.742], [3.674, 7.267, 7.514], [6.889, 8.398, 13.216], [10.28, 2.947, 6.342], [2.697, 6.918, 10.143], [10.256, 9.866, 13.082], [1.626, 7.558, 12.875], [7.919, 2.944, 10.811], [5.178, 4.283, 20.846], [0.056, 8.493, 7.399], [9.87, 8.713, 5.946], [3.568, 0.127, 16.511], [0.468, 0.804, 12.668], [2.907, 5.375, 10.438], [2.863, 3.758, 16.187], [1.457, 6.535, 17.289], [0.505, 3.624, 13.036], [9.252, 5.818, 6.395], [8.962, 2.128, 6.88], [8.035, 7.501, 11.076], [8.269, 5.187, 15.814], [9.746, 4.379, 5.752], [3.961, 7.389, 9.109], [6.796, 8.162, 7.656], [7.65, 5.815, 6.801], [4.055, 0.388, 8.236], [0.745, 3.134, 7.658], [2.216, 1.774, 9.584], [5.212, 6.716, 23.217], [8.65, 6.998, 21.052], [5.194, 0.537, 19.44], [8.672, 5.752, 19.318], [5.211, 2.832, 24.691], [6.984, 8.454, 20.667], [3.461, 4.128, 24.321], [1.787, 0.517, 19.373], [1.712, 2.832, 24.693], [6.963, 9.379, 24.318], [10.462, 0.349, 22.932], [6.961, 2.878, 22.736], [5.255, 9.547, 20.877], [5.214, 8.084, 24.688], [5.211, 0.024, 24.743], [3.552, 1.937, 19.114], [3.46, 2.877, 22.736], [1.696, 5.878, 19.277], [3.462, 9.378, 24.318], [6.789, 1.918, 18.998], [6.959, 4.128, 24.321], [0.012, 3.217, 20.559], [3.449, 4.61, 18.995], [1.741, 1.761, 21.067], [3.462, 0.35, 22.929], [3.515, 9.863, 19.117], [8.71, 6.714, 23.219], [10.465, 8.128, 22.732], [1.668, 9.558, 20.815], [10.464, 4.656, 18.966], [10.462, 9.376, 24.32], [8.686, 9.586, 20.735], [3.463, 5.6, 22.932], [10.243, 7.234, 19.09], [10.458, 9.895, 18.904], [1.711, 6.714, 23.216], [4.96, 0.749, 17.186], [6.864, 4.593, 19.025], [5.246, 1.752, 21.093], [8.712, 8.083, 24.69], [8.711, 0.025, 24.748], [6.954, 3.185, 20.606], [3.507, 7.135, 19.152], [5.218, 7.028, 21.099], [10.462, 2.876, 22.739], [8.612, 0.57, 19.15], [10.404, 8.492, 20.644], [3.41, 3.222, 20.66], [7.967, 8.993, 16.322], [5.213, 1.465, 23.218], [3.463, 8.127, 22.734], [1.711, 5.274, 24.744], [5.211, 5.274, 24.745], [5.147, 5.818, 19.453], [1.712, 1.464, 23.22], [8.713, 2.833, 24.693], [6.887, 7.148, 19.101], [6.909, 9.848, 18.926], [8.708, 5.274, 24.747], [6.96, 5.6, 22.931], [1.654, 7.034, 20.988], [6.965, 8.129, 22.733], [1.711, 8.082, 24.687], [6.964, 0.352, 22.93], [1.712, 0.023, 24.746], [3.457, 8.454, 20.652], [10.461, 4.128, 24.322], [3.417, 0.757, 15.016], [1.698, 4.343, 20.8], [8.677, 6.007, 17.154], [8.714, 1.465, 23.222], [10.459, 5.6, 22.933], [8.715, 4.291, 20.768], [5.125, 3.35, 17.199], [2.104, 0.511, 17.205], [5.862, 0.617, 13.208], [0.393, 2.044, 18.917], [8.76, 1.774, 20.83], [3.11, 6.123, 15.802], [5.014, 4.593, 10.304], [9.78, 4.971, 15.004], [9.597, 2.069, 14.468], [2.254, 8.076, 14.248], [6.109, 8.098, 17.084], [9.241, 5.679, 12.534], [5.116, 5.879, 17.248], [10.244, 8.312, 16.842], [7.883, 0.638, 15.314], [0.775, 2.594, 16.597], [4.064, 9.531, 13.666], [8.993, 1.126, 17.236], [10.027, 9.739, 14.656]]}, "structure_after_r2SCAN": {"cell_angstrom": [10.5, 10.5, 30.0], "elements": "O O O O O O Si O O O O O Si Si O O Si O O Si O O Si Si O O O Si O Si Si O O O O O Si O O O Si O O Si Si Si O Si Si Si Si Si O O Si Si O O O O O Si O O Si O O O O O O O Hf O Hf Hf O Hf Hf Hf O Hf O O O O O O O Hf Hf O Hf Hf O O O O Hf O O O Hf O O O O Hf O O O O O Hf O O O Hf Hf Hf O Hf O O O Hf Hf O O O O O O O O O O Hf Hf O O O Hf O O Ac O O O O Ac Pm O O O Pm O O Ac Ac Ac Ac O O", "tags": "11011101000011110100001111110101011001101010001011111001111110011000000121112121222212212121211121221121211211122111211112222122112212222121112211111111111111111111", "positions_angstrom": [[7.751, 4.716, 10.562], [2.724, 7.858, 11.581], [5.738, 10.232, 6.365], [7.339, 6.65, 14.512], [4.845, 7.467, 14.04], [4.291, 1.003, 10.84], [6.43, 6.566, 7.593], [0.962, 6.368, 13.046], [1.25, 0.537, 7.478], [0.655, 1.933, 5.358], [3.642, 8.702, 6.803], [6.142, 5.999, 9.115], [5.808, 1.056, 11.461], [7.755, 6.205, 11.248], [10.053, 1.321, 9.158], [3.842, 9.438, 15.977], [0.728, 7.141, 7.994], [4.496, 2.909, 8.98], [9.621, 7.134, 5.448], [8.644, 1.46, 8.332], [10.139, 5.967, 7.752], [3.02, 0.403, 5.685], [6.283, 7.191, 13.443], [10.106, 2.488, 12.808], [6.522, 10.26, 10.727], [8.775, 2.568, 11.844], [8.734, 10.085, 11.845], [10.178, 5.386, 13.126], [0.461, 9.756, 5.252], [7.493, 9.152, 11.447], [0.999, 1.764, 8.515], [6.351, 6.153, 12.133], [2.16, 6.698, 7.342], [1.211, 7.306, 9.546], [6.299, 2.623, 11.194], [4.944, 6.432, 6.879], [1.363, 0.512, 5.862], [7.844, 2.527, 9.229], [0.439, 8.904, 12.04], [7.773, 0.113, 8.106], [3.789, 1.544, 9.342], [8.379, 9.39, 5.936], [7.214, 4.18, 15.568], [7.14, 9.61, 6.993], [4.124, 10.233, 6.742], [3.674, 7.267, 7.514], [6.744, 8.642, 12.811], [10.28, 2.947, 6.342], [2.708, 6.977, 10.17], [10.125, 10.14, 12.7], [1.479, 7.861, 12.679], [7.796, 3.109, 10.713], [4.947, 4.717, 20.538], [0.056, 8.493, 7.399], [9.87, 8.713, 5.946], [3.369, 0.52, 16.221], [0.339, 1.098, 12.353], [2.961, 5.463, 10.568], [2.764, 4.16, 15.892], [1.184, 6.87, 16.997], [0.282, 3.962, 12.602], [9.252, 5.818, 6.395], [8.962, 2.128, 6.88], [7.843, 7.745, 10.655], [8.079, 5.524, 15.459], [9.746, 4.379, 5.752], [3.961, 7.389, 9.109], [6.796, 8.162, 7.656], [7.65, 5.815, 6.801], [4.055, 0.388, 8.236], [0.745, 3.134, 7.658], [2.185, 1.792, 9.575], [4.97, 7.177, 22.907], [8.415, 7.428, 20.749], [4.966, 0.95, 19.146], [8.44, 6.14, 18.979], [4.97, 3.293, 24.38], [6.762, 8.873, 20.346], [3.22, 4.589, 24.01], [1.551, 0.897, 19.096], [1.47, 3.294, 24.383], [6.722, 9.84, 24.008], [10.22, 0.81, 22.622], [6.72, 3.339, 22.426], [5.031, 9.976, 20.587], [4.973, 8.545, 24.378], [4.97, 0.486, 24.432], [3.282, 2.334, 18.831], [3.218, 3.338, 22.425], [1.436, 6.279, 18.963], [3.22, 9.84, 24.008], [6.607, 2.296, 18.725], [6.718, 4.589, 24.01], [-0.243, 3.615, 20.262], [3.208, 5.032, 18.687], [1.5, 2.191, 20.766], [3.22, 0.811, 22.618], [3.293, 10.262, 18.838], [8.468, 7.176, 22.908], [10.224, 8.59, 22.422], [1.451, 9.971, 20.544], [10.236, 4.976, 18.613], [10.221, 9.837, 24.009], [8.464, 10.008, 20.414], [3.222, 6.062, 22.621], [10.018, 7.567, 18.806], [10.268, 10.211, 18.624], [1.47, 7.175, 22.906], [4.727, 1.171, 16.934], [6.631, 4.973, 18.706], [5.006, 2.194, 20.783], [8.471, 8.544, 24.379], [8.47, 0.486, 24.437], [6.719, 3.603, 20.297], [3.26, 7.548, 18.821], [4.98, 7.459, 20.776], [10.221, 3.337, 22.428], [8.441, 0.992, 18.869], [10.182, 8.881, 20.322], [3.175, 3.655, 20.334], [7.662, 9.301, 15.914], [4.972, 1.926, 22.907], [3.222, 8.589, 22.423], [1.47, 5.735, 24.433], [4.97, 5.735, 24.435], [4.91, 6.228, 19.122], [1.47, 1.926, 22.91], [8.472, 3.295, 24.383], [6.69, 7.544, 18.797], [6.66, 10.216, 18.61], [8.467, 5.735, 24.436], [6.719, 6.062, 22.62], [1.42, 7.457, 20.684], [6.724, 8.59, 22.422], [1.47, 8.544, 24.377], [6.723, 0.814, 22.62], [1.471, 0.485, 24.435], [3.236, 8.858, 20.335], [10.219, 4.589, 24.012], [3.241, 1.098, 14.713], [1.442, 4.757, 20.483], [8.474, 6.33, 16.809], [8.472, 1.927, 22.911], [10.218, 6.062, 22.622], [8.483, 4.725, 20.451], [5.022, 3.72, 16.838], [1.901, 0.877, 16.925], [5.856, 0.853, 13.035], [-0.0, 2.315, 18.704], [8.508, 2.209, 20.597], [2.984, 6.562, 15.609], [4.956, 4.613, 10.255], [9.568, 5.27, 14.64], [9.742, 2.381, 14.357], [2.006, 8.432, 14.068], [5.889, 8.58, 16.887], [9.063, 6.076, 12.188], [4.992, 6.358, 16.971], [9.999, 8.686, 16.518], [7.777, 0.971, 14.937], [0.628, 3.082, 16.391], [3.907, 9.828, 13.403], [8.789, 1.349, 16.943], [9.806, 9.994, 14.251]]}, "notes_on_the_results": {"known_limit": "Where our DFT code holds a lanthanide's 4f shell in the core, it uses pslibrary's PAW files with an added f projector. That projector was set by agreement with VASP, so a repeat in VASP isn't wholly independent. "}, "run_times": ["melt and quench of 2 cells with the learned potential PET-MAD, 64 runs (164 atoms): 2,032 to 6,404 s each on 4 vCPUs (AMD EPYC, Intel Xeon).", "r²SCAN relaxation in our DFT code, 127 runs (164 atoms): 385 to 2,608 s each on 16 vCPUs (AMD EPYC, Intel Xeon).", "HSE06 single point in our DFT code, 4 runs (164 atoms): 927 to 1,540 s each on 16 vCPUs (AMD EPYC)."]}